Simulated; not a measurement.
{"formula": "GdI", "space_group": "R-3m", "property": "Mössbauer parameters", "of": {"nucleus": "155Gd"}, "method": {"name": "r²SCAN+rVV10", "program": "dft", "known_error": "In our tests its isomer shifts missed 17 measured ones by 0.02 mm/s on average, of a range of 0.7."}, "notes": ["The parameters are for atoms at rest. Velocities are for the γ ray of 86.5 keV. The coupling is eQVzz, for the ground level's tabulated quadrupole moment Q of +1270 mb (Stone, IAEA, INDC(NDS)-0833, 2021).", "The isomer shift is against a source in SmPd₃, from the density at the nucleus by a straight line that is fitted to the measured shifts of 17 sites. Thirteen of those sites are in closely related silicides, and none is in an oxide. In our tests on three metals, Vzz was 0.4 to 1.6 times the measured one.", "Spin–orbit coupling is left out, which can move the gradients at and beside Gd and I. In our tests it moved some heavy elements' by next to nothing, and Bi's in Bi₂Se₃ by over half.", "The gradients are those of the magnetic state, whose order, uneven filling of the orbitals or slight distortion can give a site a gradient or an asymmetry that the structure's symmetry forbids.", "The remaining notes are on the crystal's structure and ground state.", "Without a U, r²SCAN+rVV10 can turn an insulating oxide or halide with moments into a metal."], "caution": "The crystal's structure or ground state is in some doubt; see the notes after the results.", "structure": {"cell": {"a": 3.989, "c": 31.306}, "sites": [["Gd", "6c", 0, 0, 0.2097], ["I", "6c", 0, 0, 0.3895]], "relaxed_in": "r²SCAN+rVV10", "starting_structure": "a calculated one from the Alexandria database"}, "values": {"sites": {"Gd": {"isomer_shift_mm_per_s": 0.41, "quadrupole_coupling_mm_per_s": -2.38, "Vzz_1e21_V_per_m2": -5.4, "asymmetry": 0, "Vzz_axis": "along c"}}}, "ground_state": {"method": "r²SCAN+rVV10", "program": "dft", "energy_above_hull_meV_per_atom": 29, "magnetic_order": "ferromagnetic", "kind_of_order_is_decided_in_this_method": false}, "notes_on_the_results": {"notes": ["No hyperfine field is given, since in our tests at Eu and Gd its contact part was 3 to 8 times the whole measured field.", "The remaining notes are on the crystal's structure and ground state.", "The crystal's relaxation began in space group C2/m with 4 atoms in the primitive cell, and ended within 0.03 Å of the higher symmetry of space group R-3m.", "The magnetic order is undecided, since the lowest states are too close to rank with confidence.", "r²SCAN+rVV10 can choose the wrong magnetic order in a metal."]}, "run_times": {"this_property": ["r²SCAN+rVV10 single point with electric field gradients, 2 runs (4 atoms, spin-polarised): 3.0 min (2,808 k-points) and 8.0 min (7,056 k-points) on 16 vCPUs (Intel Xeon)."]}}